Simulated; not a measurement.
{"formula": "Mg3MoN4", "space_group": "C2/m", "property": "relaxed structure and formation energy", "method": {"name": "r²SCAN", "program": "dft", "known_error": "On compounds other than oxides and halides in our tests, it missed measured formation enthalpies by 0.06 eV per atom and volumes by 1.6% on average. Its competing phases and elements may have used any of our builds. Put on one zero, their energies agreed within 0.13 meV per atom in nine of ten, but about one magnetic run in fifty ended in another state."}, "notes": ["A learned potential took the relaxation's first steps, and DFT finished it. No distortion of lower symmetry was looked for, except any that an order of spins or orbitals brings, so the crystal may be unstable against one.", "The hull is built from a list of measured and predicted phases of these elements, in the same method. Most of those were relaxed by a learned potential and then loosely by DFT, which in a few left the potential's cell as it was.", "In our tests the cohesive energies of 22 transition metals missed by 0.4 eV per atom on average, and a compound carries its elements' errors in proportion.", "A label such as Mg1 counts that element's sites, in the structure's order.", "The formation energy is relative to hcp Mg, bcc Mo and N₂ molecules.", "The relaxed crystal is itself among the listed phases, one from the Materials Project.", "The gap in r²SCAN is typically 20 to 30% too narrow, by our tests."], "values": {"formation_energy_eV_per_atom": -0.97, "energy_above_hull_meV_per_atom": 30, "cohesive_energy_eV_per_atom": 4.71, "band_gap_eV": 2.04, "gap_is_direct": false, "least_direct_gap_eV": 2.48, "density_g_per_cm3": 3.83, "volume_Å3_per_atom": 12.18, "magnetic_order": "none", "dimensions_of_bonding": 3, "is_polar": false, "nearest_neighbours_Å": {"Mo–N": 1.84, "Mg–N": 2.05}, "neighbours": {"Mg1": "5 N at 2.15 to 2.22 Å [MgN₅ trigonal bipyramid]", "Mg2": "5 N at 2.05 to 2.37 Å [MgN₅ trigonal bipyramid]", "Mo": "4 N (1 at 1.84 and 3 at 1.88 Å) [MoN₄, with angles of 100, 101, 116 and 117°]", "N1": "1 Mo at 1.88 Å and 4 Mg (2 at 2.11, 1 at 2.16 and 1 at 2.17 Å)", "N2": "1 Mo at 1.84 Å and 3 Mg (2 at 2.05 and 1 at 2.22 Å)", "N3": "1 Mo at 1.88 Å and 4 Mg at 2.10 to 2.37 Å"}, "shortest_distances_of_other_pairs_Å": {"Mg–Mo": 2.86, "Mg–Mg": 2.96, "Mo–Mo": 3.69}, "lowest_mixture_of_other_formulas": [{"formula": "MgMoN2", "space_group": "P6_3/mmc", "share_of_atoms": 0.5, "formation_energy_eV_per_atom": -1.066, "structure_is_from": "the Materials Project"}, {"formula": "Mg3N2", "space_group": "Ia-3", "share_of_atoms": 0.417, "formation_energy_eV_per_atom": -0.922, "structure_is_from": "the Materials Project"}, {"formula": "N2", "space_group": "Pa-3", "share_of_atoms": 0.083, "formation_energy_eV_per_atom": -0.016, "structure_is_from": "the Materials Project"}], "energy_above_that_mixture_meV_per_atom": -52}, "structure": {"cell": {"a": 9.08, "b": 7.12, "c": 6.028, "beta": 90.48}, "sites": [["Mg", "4i", 0.1138, 0, 0.3238], ["Mg", "8j", 0.1175, 0.2678, 0.8317], ["Mo", "4i", 0.3316, 0, 0.6696], ["N", "4i", 0.1247, 0, 0.682], ["N", "4i", 0.3568, 0, 0.3663], ["N", "8j", 0.1234, 0.2755, 0.18]], "relaxed_in": "r²SCAN", "before_relaxation": {"source": "a calculated one from the Materials Project", "space_group": "C2/m", "cell": {"a": 9.208, "b": 7.172, "c": 6.071, "beta": 90.64}, "sites": [["Mg", "4i", 0.114, 0, 0.3239], ["Mg", "8j", 0.1174, 0.2679, 0.8315], ["Mo", "4i", 0.3302, 0, 0.6702], ["N", "4i", 0.1235, 0, 0.6825], ["N", "4i", 0.3562, 0, 0.3669], ["N", "8j", 0.1233, 0.2753, 0.1803]]}}, "notes_on_the_results": {"notes": ["Through its 5 N, Mg1 shares edges with 5 Mg and 1 Mo, and corners with 4 Mg (Mg–N–Mg 112 to 115°) and 3 Mo. Through its 5 N, Mg2 shares edges with 4 Mg and 1 Mo, and corners with 6 Mg (Mg–N–Mg 107 to 170°) and 3 Mo. Through its 4 N, Mo shares edges with 3 Mg, and corners with 9 Mg.", "The crystal lies 30 meV per atom above another structure of this formula, one from the Materials Project in space group Pmn2_1. That structure has a formation energy of −1.000 eV per atom and 12.8 Å³ per atom, and is listed with 16 atoms in its primitive cell. On its own mesh of k-points, that structure's gap is 3.5 eV in r²SCAN.", "No moments survive from a start with parallel spins.", "The band gap is indirect, from Γ to the zone-boundary point k = (1, 0, 0). The least direct gap lies at a point near k = (0.06, 0, 0.14). Here k is in the reciprocal axes of the conventional cell."]}, "run_times": {"relaxation_and_ground_state": ["The learned potential PET-MAD, first guess at the structure, which DFT may not use (16 atoms): 14 s on 4 vCPUs (AMD EPYC).", "r²SCAN single point (16 atoms, 48 k-points, spin-polarised): 12 s on 4 vCPUs (AMD EPYC).", "r²SCAN single point (16 atoms, 192 k-points): 7 s on 16 vCPUs (AMD EPYC).", "r²SCAN relaxation (16 atoms, 48 k-points, 6 steps): 6 s on 16 vCPUs (AMD EPYC).", "r²SCAN single point with band energies (16 atoms, 48 k-points, bands at 89 k-points): 6 s on 16 vCPUs (AMD EPYC).", "r²SCAN single point with band energies, 3 runs (16 atoms, 48 k-points): from 8 s (bands at 11 k-points) to 9 s (bands at 15 k-points) on 4 vCPUs (AMD EPYC), summing to 25 s.", "Together these used 8.5 vCPU-minutes."]}}